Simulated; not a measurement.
{"formula": "La2OSeCl2", "space_group": "Pmc2_1", "property": "effective masses", "method": {"name": "r²SCAN without spin–orbit coupling or phonons, as the bare bands' conductivity masses, averaged over each edge's carriers at 300 K", "program": "The DFT code and BoltzTraP2 26.3.1", "known_error": "In our tests against HSE06 with spin–orbit coupling, r²SCAN's mean masses were 8% off for the electrons of 12 semiconductors and 13% off for the holes of nine, which were mostly too light."}, "notes": ["A carrier's mass is the harmonic mean over directions.", "The distance to the next band is the least at one k-point, among the states within 0.1 eV of the edge.", "Values are capped at 50 mₑ. A heavier mass is only rough, and the interpolation's noise can make it far too light.", "Coordinates of k are in the reciprocal axes of the conventional cell.", "The remaining notes are on the crystal's structure and ground state.", "The gap in r²SCAN is typically 20 to 30% too narrow, by our tests."], "caution": "Some of these results are doubtful; see the notes after them.", "structure": {"cell": {"a": 4.246, "b": 9.159, "c": 7.363}, "sites": [["La", "2a", 0, 0.1533, 0], ["La", "2b", 0.5, 0.2811, 0.4156], ["O", "2a", 0, 0.2336, 0.2916], ["Se", "2b", 0.5, 0.034, 0.7024], ["Cl", "2a", 0, 0.3623, 0.6868], ["Cl", "2b", 0.5, 0.3741, 0.0305]], "relaxed_in": "r²SCAN", "starting_structure": "a calculated one from the Alexandria database"}, "values": {"electron_mass_mₑ": 1.4, "electron_masses_by_direction_mₑ": {"along a": 0.7, "along c": 1.5, "along b": "over 50"}, "electron_density_of_states_mass_mₑ": 2.6, "effective_density_of_conduction_states_at_300_K_per_cm3": 1e+20, "conduction_bottom_at": "zone-boundary point k = (0, 0.5, 0)", "distance_to_the_next_conduction_band_eV": 0.7, "hole_mass_mₑ": 0.81, "hole_masses_by_direction_mₑ": {"along c": 0.3, "along a": 2.5, "along b": "over 50"}, "hole_density_of_states_mass_mₑ": 2.1, "effective_density_of_valence_states_at_300_K_per_cm3": 7.5e+19, "valence_top_at": "Γ", "distance_to_the_next_valence_band_eV": 0.63}, "ground_state": {"method": "r²SCAN", "program": "dft", "energy_above_hull_meV_per_atom": 80, "magnetic_order": "none"}, "notes_on_the_results": {"notes": ["The conduction band comes within 0.02 eV of its bottom at Γ too.", "Electrons, whose edge lies at the zone-boundary point k = (0, 0.5, 0): 0.70 mₑ along a, 1.51 along c and 150 along b, with a harmonic mean of 1.43. Their band comes within 0.02 eV of that edge at Γ, where the gap counts as direct. Their density-of-states mass, with all bands and valleys, is 2.58 mₑ. At the edge's own wavevector, the next band lies 0.81 eV higher. Among the states within 0.1 eV of the edge, that vertical distance falls to about 0.70 eV.", "Holes, whose edge lies at Γ: 0.30 mₑ along c, 2.46 along a and 100 along b, with a harmonic mean of 0.81. Their density-of-states mass, with all bands and valleys, is 2.07 mₑ. At the edge's own wavevector, the next band lies 0.72 eV lower. Among the states within 0.1 eV of the edge, that vertical distance falls to about 0.63 eV.", "HSE06 puts the valence top at zone-boundary point k = (0, 0.5, 0), so the holes' masses may differ from these."]}, "run_times": {"this_property": ["r²SCAN single point with band energies (12 atoms, 36 k-points, bands at 40 k-points): 40 s on 4 vCPUs (Intel Xeon).", "r²SCAN single point with band energies, 5 runs (12 atoms, 36 k-points): from 26 s (bands at 251 k-points) to 41 s (bands at 320 k-points) on 16 vCPUs (Intel Xeon), summing to 2.9 min.", "BoltzTraP2, band interpolation and Boltzmann transport (12 atoms, 3 bands, 687 irreducible k-points): 17 s on 4 vCPUs (AMD EPYC).", "Together these used 50 vCPU-minutes."]}}